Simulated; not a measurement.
{"material": "amorphous SiO₂/largely crystalline HfO₂ with an oxide layer of 50% Al and 50% Tc", "family": "dipole layers between amorphous silica and largely crystalline hafnia", "design": {"dopant": "Tc", "codopant": "Al", "share": 50}, "added_cations_1e14_per_cm2": {"Al": 3.63, "Tc": 3.63}, "method": "Learned potentials made this structure. NEP89 quenched the two films, and PET-MAD relaxed them, and then, with every mass set to 25 u, melted the middle of the stack at 5000 K, held it at 3200 K for 4.5 ps, cooled it to 1400 K in 9 ps and then to 100 K, and relaxed it. r²SCAN at 500 eV (PAW, Γ point, dipole correction) then relaxed it for up to 12 steps, towards 0.12 eV/Å. Atoms tagged 0 stayed where the potentials put them, and those tagged 2 moved as one body. The undoped stacks' and crystalline oxides' values were calculated beforehand in the DFT code, with the same PAW files. A threshold shift is the vacuum step of a blank, which is the same stack with a layer of HfO₂, less this stack's. In trials with Tc alone, no chain of bonds joined the silica to the hafnia in 8 of 11 cells. The shift of such a cell is that of two separate faces with the oxide between them, and not of a bonded gate stack.", "check_against_measurements": "This method missed its check: for six elements, differences between mean shifts were 0.32 V off, where 0.25 was allowed and predicting no change gives 0.44. That supports a large change's direction, and not its size. The other quantities are unchecked. Measured with Al alone, in other stacks: +40 mV for each 10¹⁴/cm² (Suarez-Segovia et al., IEEE Electron Device Letters), and +0.12 V for 0.56 nm of its oxide (Zheng et al., IEEE Transactions on Electron Devices, 2022). No measured shift was compared for Tc.", "limits": "There is no silicon channel, gate metal or fixed charge, and the layer was put at the interface by hand. The potentials have no explicit long-range electrostatics. PET-MAD's energies favour large dipoles more than r²SCAN's do, so it probably exaggerates differences between layers. The slab's free faces can set its gap. The melt's height is fixed by an assumed volume for each oxide, which the added thickness mostly repeats.", "note": "This is one small glass. Its step scatters from glass to glass by 0.6 to 1.2 V, depending on the layer, so only the mean of many is a prediction. A state's shares are as the DFT code divides it among the atoms, and another division would give other shares.", "zero_of_the_shifts": "The blank only adds HfO₂ to HfO₂, which should shift nothing, yet its vacuum step lies 0.26 ± 0.05 V from that of the stack with no layer, for an unknown cause. So the zero of these shifts is unsure by about that much, and those from the blank were mostly more negative than the measured ones.", "r2SCAN": {"vacuum_step_hafnia_less_silica_eV": -1.191, "slab_gap_eV": 1.543, "highest_filled_state_shares": {"O": 0.95, "Si": 0.01, "Hf": 0.02, "Al": 0.01, "Tc": 0.0}, "lowest_empty_state_shares": {"O": 0.5, "Si": 0.0, "Hf": 0.02, "Al": 0.01, "Tc": 0.48}, "threshold_shift_V": -0.075, "largest_force_left_eV_per_angstrom": 0.067, "dopants": {"Al": {"effective_coordination_number": 3.86, "oxygen_bond_angstrom": 1.754, "share_of_its_oxygens_on_Si": 0.46, "share_of_its_oxygens_on_Hf": 0.23}, "Tc": {"effective_coordination_number": 4.1, "oxygen_bond_angstrom": 1.739, "share_of_its_oxygens_on_Si": 0.0, "share_of_its_oxygens_on_Hf": 0.53}}, "Si_O_Si_bridges": 44, "oxygens_on_one_Si": 8, "O_O_bonds": 0}, "structure_from_the_learned_potentials": {"cell_angstrom": [10.5, 10.5, 30.0], "elements": "O O Si O O O O O O Si Si O Si Si Si O O O Si O O O Si O O O Si Si O O Si O O O Si O Si O O Si O O O O O Si O Si O Si Si O O Si Si Si O O O O O Si O O O O Si Si O O O O Hf O O Hf Hf O O Hf O O O Hf O O O O O O O O O Hf O O O Hf Hf O O Hf O Hf O O Hf O Hf O Hf O O O Hf O Hf Hf O O O O O Hf Hf O Hf Hf Hf Hf O O O O O O Hf O O O O Hf O O O O O O Al O O O O O Tc O O O Al O Al Al O O Tc Tc O O O Tc O O", "tags": "0111101110000010111110111110000101101110001000100110001101101110110101012112212111112221121122221122211112222121211112222211211211111122112222221111111111111111111111111111", "positions_angstrom": [[4.499, 5.243, 7.914], [2.024, 2.829, 9.573], [6.555, 2.458, 10.636], [6.086, 7.561, 12.264], [4.747, 9.74, 11.942], [5.368, 9.921, 7.744], [6.167, 5.052, 12.642], [9.142, 0.345, 10.166], [10.307, 6.417, 10.054], [0.792, 3.009, 8.565], [7.914, 2.068, 6.29], [8.447, 5.785, 8.424], [2.76, 0.124, 5.55], [0.438, 2.083, 5.78], [8.737, 6.663, 9.77], [2.792, 8.955, 5.137], [1.977, 5.343, 10.735], [8.47, 8.283, 9.787], [0.549, 5.812, 11.337], [7.98, 6.08, 11.07], [2.311, 8.556, 11.545], [0.823, 3.657, 5.395], [3.361, 9.713, 11.104], [6.14, 1.142, 9.741], [10.115, 9.122, 11.738], [8.098, 2.446, 11.196], [1.776, 1.615, 12.284], [3.788, 9.513, 7.938], [1.086, 4.467, 7.846], [6.609, 2.054, 5.285], [2.963, 7.455, 5.968], [5.585, 6.155, 10.157], [4.731, 3.863, 5.66], [5.651, 2.432, 11.968], [5.169, 4.803, 9.378], [4.02, 1.155, 5.132], [2.595, 3.86, 10.683], [0.588, 6.96, 12.544], [7.483, 9.684, 11.93], [8.201, 5.135, 6.967], [9.337, 1.757, 5.537], [6.716, 5.608, 6.398], [0.186, 1.673, 11.899], [8.079, 3.522, 6.994], [2.84, 0.066, 7.169], [6.01, 0.874, 8.16], [6.408, 3.73, 9.563], [5.057, 2.26, 5.818], [9.622, 5.495, 6.196], [9.517, 1.826, 10.724], [5.013, 8.586, 15.417], [3.342, 8.028, 7.445], [1.396, 0.926, 5.09], [5.08, 5.308, 6.385], [0.955, 8.561, 12.447], [6.437, 6.185, 11.562], [7.493, 1.018, 7.481], [1.207, 9.301, 13.823], [9.234, 9.694, 17.538], [1.676, 6.366, 5.984], [4.108, 4.044, 10.299], [6.1, 9.115, 12.631], [9.997, 2.81, 9.514], [4.261, 6.503, 5.587], [3.584, 9.58, 9.525], [4.179, 3.94, 14.203], [0.707, 5.04, 6.334], [8.762, 9.453, 10.918], [0.707, 1.94, 7.362], [2.43, 3.099, 12.111], [5.08, 1.998, 7.431], [2.03, 2.147, 20.821], [9.03, 4.713, 23.371], [4.925, 7.017, 15.031], [5.677, 0.847, 17.439], [3.778, 2.127, 24.477], [7.278, 2.128, 24.479], [9.162, 1.819, 15.765], [5.527, 6.076, 24.852], [9.203, 8.936, 19.476], [0.442, 10.378, 19.179], [5.632, 2.021, 20.35], [9.008, 4.86, 21.313], [3.873, 6.03, 20.658], [0.274, 8.85, 23.095], [9.031, 3.271, 24.901], [3.778, 8.849, 23.092], [10.394, 4.991, 19.203], [3.471, 5.137, 16.525], [3.782, 6.128, 22.893], [3.644, 9.431, 15.313], [5.707, 3.589, 17.438], [7.272, 8.848, 23.094], [9.023, 9.962, 23.378], [7.276, 6.129, 22.893], [9.024, 0.828, 24.851], [5.776, 7.261, 20.062], [0.121, 6.124, 20.742], [5.526, 9.966, 23.381], [7.283, 3.599, 23.085], [2.027, 3.269, 24.894], [0.288, 1.24, 20.74], [0.559, 7.931, 20.006], [2.071, 9.082, 19.367], [7.353, 4.738, 19.292], [0.279, 6.13, 22.892], [5.531, 4.716, 23.37], [5.527, 0.831, 24.858], [0.275, 7.372, 24.481], [9.122, 10.155, 21.156], [3.777, 7.374, 24.481], [2.118, 10.075, 21.179], [9.022, 8.517, 24.906], [5.461, 4.967, 21.319], [7.18, 6.001, 20.739], [2.018, 5.415, 21.204], [7.293, 0.784, 20.782], [0.277, 2.126, 24.475], [2.026, 6.074, 24.848], [3.781, 3.598, 23.083], [2.026, 0.827, 24.848], [0.274, 0.879, 22.892], [8.715, 7.321, 20.57], [8.968, 3.654, 19.555], [7.273, 7.373, 24.482], [1.522, 3.771, 17.794], [0.675, 5.253, 14.125], [2.026, 9.961, 23.376], [5.376, 8.896, 18.965], [3.718, 1.084, 20.73], [1.266, 3.582, 14.818], [3.909, 2.354, 18.826], [3.429, 7.661, 19.51], [10.257, 2.196, 18.798], [3.784, 0.879, 22.894], [2.026, 8.516, 24.904], [10.308, 0.801, 17.34], [1.345, 0.421, 16.281], [7.274, 0.879, 22.895], [0.279, 3.599, 23.081], [5.524, 8.52, 24.91], [2.03, 4.713, 23.37], [9.027, 6.076, 24.85], [5.529, 3.273, 24.896], [0.148, 6.097, 16.02], [8.182, 4.053, 16.922], [3.795, 10.23, 19.153], [6.722, 3.01, 14.662], [2.809, 2.852, 14.702], [6.031, 9.267, 14.259], [5.496, 10.23, 21.278], [2.538, 0.587, 11.339], [7.535, 1.995, 18.914], [8.981, 2.198, 21.033], [5.778, 2.211, 18.403], [5.486, 8.624, 17.024], [2.41, 6.047, 14.112], [2.338, 1.304, 13.847], [3.899, 5.674, 14.844], [9.077, 4.386, 14.432], [2.187, 10.232, 14.908], [5.625, 3.565, 13.252], [9.035, 7.243, 17.909], [3.409, 2.549, 16.359], [8.274, 3.282, 15.432], [10.194, 7.65, 16.688], [0.032, 4.632, 12.279], [3.705, 4.82, 19.068], [9.579, 8.402, 15.324], [3.162, 3.819, 17.661], [7.227, 9.702, 19.409], [1.167, 8.334, 17.372]]}, "structure_after_r2SCAN": {"cell_angstrom": [10.5, 10.5, 30.0], "elements": "O O Si O O O O O O Si Si O Si Si Si O O O Si O O O Si O O O Si Si O O Si O O O Si O Si O O Si O O O O O Si O Si O Si Si O O Si Si Si O O O O O Si O O O O Si Si O O O O Hf O O Hf Hf O O Hf O O O Hf O O O O O O O O O Hf O O O Hf Hf O O Hf O Hf O O Hf O Hf O Hf O O O Hf O Hf Hf O O O O O Hf Hf O Hf Hf Hf Hf O O O O O O Hf O O O O Hf O O O O O O Al O O O O O Tc O O O Al O Al Al O O Tc Tc O O O Tc O O", "tags": "0111101110000010111110111110000101101110001000100110001101101110110101012112212111112221121122221122211112222121211112222211211211111122112222221111111111111111111111111111", "positions_angstrom": [[4.499, 5.243, 7.914], [2.019, 2.864, 9.584], [6.48, 2.458, 10.606], [6.07, 7.564, 12.25], [4.595, 9.69, 11.937], [5.368, 9.921, 7.744], [6.186, 5.037, 12.551], [8.988, 0.4, 10.079], [10.29, 6.611, 9.891], [0.792, 3.009, 8.565], [7.914, 2.068, 6.29], [8.447, 5.785, 8.424], [2.76, 0.124, 5.55], [0.438, 2.083, 5.78], [8.692, 6.757, 9.7], [2.792, 8.955, 5.137], [1.908, 5.416, 10.654], [8.312, 8.353, 9.712], [0.45, 5.9, 11.161], [8.018, 6.162, 11.048], [2.124, 8.616, 11.508], [0.823, 3.657, 5.395], [3.239, 9.706, 11.065], [6.114, 1.119, 9.739], [9.936, 9.206, 11.674], [8.02, 2.497, 11.166], [1.66, 1.612, 12.146], [3.788, 9.513, 7.938], [1.086, 4.467, 7.846], [6.609, 2.054, 5.285], [2.963, 7.455, 5.968], [5.639, 6.187, 10.104], [4.731, 3.863, 5.66], [5.537, 2.422, 11.902], [5.139, 4.836, 9.38], [4.02, 1.155, 5.132], [2.541, 3.941, 10.675], [0.352, 7.004, 12.401], [7.321, 9.755, 11.862], [8.201, 5.135, 6.967], [9.337, 1.757, 5.537], [6.716, 5.608, 6.398], [0.08, 1.673, 11.797], [8.079, 3.522, 6.994], [2.84, 0.066, 7.169], [6.01, 0.874, 8.16], [6.322, 3.711, 9.53], [5.057, 2.26, 5.818], [9.622, 5.495, 6.196], [9.412, 1.862, 10.643], [4.789, 8.615, 15.294], [3.342, 8.028, 7.445], [1.396, 0.926, 5.09], [5.08, 5.308, 6.385], [0.748, 8.595, 12.381], [6.467, 6.214, 11.52], [7.493, 1.018, 7.481], [0.971, 9.275, 13.791], [8.846, 9.613, 17.113], [1.676, 6.366, 5.984], [4.067, 4.182, 10.379], [5.983, 9.122, 12.594], [9.958, 2.828, 9.457], [4.261, 6.503, 5.587], [3.544, 9.532, 9.514], [4.014, 4.015, 14.014], [0.707, 5.04, 6.334], [8.592, 9.523, 10.845], [0.707, 1.94, 7.362], [2.326, 3.121, 12.085], [5.08, 1.998, 7.431], [1.554, 2.098, 20.433], [8.556, 4.618, 22.973], [4.656, 7.059, 14.854], [5.174, 0.922, 17.066], [3.305, 2.031, 24.078], [6.805, 2.032, 24.08], [8.943, 1.704, 15.313], [5.054, 5.98, 24.454], [8.736, 8.859, 19.091], [-0.052, 10.316, 18.833], [5.196, 1.927, 20.015], [8.556, 4.775, 20.906], [3.42, 6.003, 20.337], [-0.199, 8.754, 22.697], [8.557, 3.176, 24.502], [3.304, 8.754, 22.694], [9.913, 4.98, 18.775], [2.97, 5.206, 16.182], [3.308, 6.032, 22.495], [3.451, 9.488, 15.13], [5.305, 3.642, 17.065], [6.799, 8.752, 22.696], [8.549, 9.866, 22.98], [6.802, 6.034, 22.495], [8.55, 0.732, 24.453], [5.307, 7.198, 19.821], [-0.329, 6.065, 20.339], [5.052, 9.87, 22.983], [6.809, 3.503, 22.687], [1.554, 3.173, 24.496], [-0.172, 1.164, 20.385], [0.116, 7.865, 19.596], [1.603, 9.053, 18.943], [6.868, 4.637, 18.901], [-0.195, 6.034, 22.494], [5.057, 4.62, 22.972], [5.053, 0.735, 24.459], [-0.199, 7.277, 24.083], [8.677, 10.072, 20.79], [3.303, 7.278, 24.083], [1.632, 10.029, 20.786], [8.548, 8.422, 24.508], [4.988, 4.867, 20.927], [6.724, 5.898, 20.361], [1.556, 5.335, 20.817], [6.875, 0.749, 20.388], [-0.197, 2.03, 24.077], [1.552, 5.978, 24.45], [3.307, 3.502, 22.685], [1.553, 0.731, 24.45], [-0.2, 0.783, 22.494], [8.249, 7.237, 20.154], [8.532, 3.613, 19.118], [6.799, 7.278, 24.084], [1.107, 3.728, 17.464], [0.428, 5.236, 13.871], [1.552, 9.865, 22.978], [4.908, 8.896, 18.843], [3.24, 1.046, 20.348], [1.002, 3.56, 14.559], [3.503, 2.418, 18.522], [2.984, 7.682, 19.256], [9.8, 2.138, 18.386], [3.31, 0.783, 22.496], [1.552, 8.421, 24.506], [9.945, 0.731, 16.988], [1.124, 0.432, 16.158], [6.8, 0.784, 22.497], [-0.195, 3.503, 22.683], [5.05, 8.424, 24.512], [1.556, 4.617, 22.972], [8.553, 5.98, 24.452], [5.055, 3.178, 24.498], [-0.279, 6.143, 15.608], [8.087, 3.894, 16.684], [3.292, 10.244, 18.76], [6.474, 2.938, 14.539], [2.588, 2.93, 14.373], [5.894, 9.281, 14.215], [5.006, 10.081, 20.829], [2.469, 0.626, 11.203], [7.081, 1.926, 18.507], [8.518, 2.127, 20.626], [5.339, 2.267, 18.044], [5.162, 8.618, 16.902], [2.187, 5.982, 13.752], [2.158, 1.283, 13.703], [3.642, 5.732, 14.588], [8.816, 4.292, 14.095], [1.979, 10.268, 14.792], [5.474, 3.611, 13.123], [8.554, 7.218, 17.473], [3.097, 2.596, 16.056], [8.084, 3.201, 15.149], [9.684, 7.695, 16.256], [-0.129, 4.662, 11.991], [3.268, 4.859, 18.698], [9.037, 8.393, 14.877], [2.738, 3.868, 17.302], [6.82, 9.679, 19.054], [0.692, 8.325, 16.942]]}, "run_times": ["melt and quench of 2 cells with the learned potential PET-MAD, 64 runs (172 atoms): 3,551 to 6,414 s each on 4 vCPUs (AMD EPYC, Intel Xeon).", "r²SCAN relaxation, 128 runs (172 atoms): 168 to 1,793 s each on 16 vCPUs (AMD EPYC, Intel Xeon).", "HSE06 single point, 2 runs (172 atoms): 1,101 to 1,253 s each on 16 vCPUs (AMD EPYC, Intel Xeon)."]}